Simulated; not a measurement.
{"material": "amorphous Ge₃₈As₂₁Se₄₁", "nominal_atomic_percent": {"As": 21.0, "Ge": 38.0, "Se": 41.0}, "how_its_cells_were_made": "A learned potential (a NEP) cooled 6 melts of about 100 atoms (starting temperature 1200 K) at 0.7 K/ps, under 0.3 GPa, and another, PET-MAD, annealed them. VASP, in r²SCAN+rVV10 without spin, then relaxed each glass's atoms and volume at 0 K. The melts were cooled under a load, which was chosen to bring six trial glasses near their measured densities. So fast a quench leaves more disorder than a real glass has, and the composition may really crystallise or unmix.", "cell": "Number 6 of 6. One cell's values scatter about the glass's.", "atoms_in_the_cell": {"As": 22, "Ge": 39, "Se": 42}, "structure": {"method": "A learned potential's quench, last relaxed in r²SCAN+rVV10 by our DFT code.", "cubic_cell_side_angstrom": 13.955, "positions_angstrom": {"As": [[2.38, 6.2, 0.95], [11.94, 10.77, 7.92], [10.16, 13.64, 5.8], [10.72, 0.8, 7.98], [2.32, 3.84, 0.22], [13.07, 5.63, 3.73], [5.44, 2.39, 1.26], [10.83, 5.87, 4.62], [1.7, 7.36, 8.08], [8.63, 2.2, 7.76], [9.72, 11.53, 7.07], [5.41, 3.61, 7.33], [1.95, 3.17, 2.59], [2.83, 7.18, 12.64], [13.61, 6.17, 11.75], [6.91, 0.12, 13.7], [5.24, 6.03, 6.94], [4.76, 5.99, 1.58], [4.68, 3.76, 13.51], [9.4, 12.88, 9.11], [1.54, 9.29, 13.08], [3.97, 6.84, 8.96]], "Ge": [[7.1, 7.23, 3.61], [2.94, 13.91, 10.0], [10.96, 8.55, 7.55], [10.76, 8.47, 13.29], [9.74, 2.63, 12.0], [1.95, 13.85, 4.23], [4.61, 10.0, 0.52], [4.21, 4.16, 3.19], [12.34, 13.07, 4.8], [12.92, 10.86, 5.7], [5.5, 0.38, 9.88], [4.52, 11.3, 8.16], [9.31, 0.79, 13.69], [0.04, 8.52, 11.31], [12.41, 0.27, 11.93], [4.98, 9.93, 10.69], [4.82, 8.21, 2.82], [8.18, 3.03, 10.09], [10.47, 8.21, 5.16], [1.06, 2.68, 12.13], [6.25, 12.74, 11.66], [12.61, 6.92, 13.88], [5.6, 13.77, 4.73], [9.52, 6.8, 10.34], [9.35, 4.68, 2.76], [1.3, 13.24, 13.23], [2.99, 3.48, 7.98], [12.97, 3.02, 4.12], [10.7, 4.9, 6.96], [3.51, 5.52, 5.2], [2.62, 8.82, 6.28], [5.87, 3.36, 4.85], [7.1, 12.39, 1.5], [10.29, 0.55, 2.1], [11.64, 5.46, 10.19], [1.39, 10.84, 5.84], [12.44, 11.16, 0.08], [7.66, 5.45, 13.57], [7.38, 0.09, 8.3]], "Se": [[2.97, 1.03, 12.33], [0.16, 0.48, 5.67], [11.97, 9.83, 11.63], [12.41, 13.33, 2.38], [7.7, 5.02, 4.8], [12.38, 6.68, 8.06], [10.45, 10.08, 1.01], [10.07, 4.7, 13.06], [8.49, 6.97, 1.65], [2.67, 7.57, 4.21], [8.24, 8.96, 4.81], [7.05, 10.17, 0.73], [0.04, 8.74, 0.91], [8.68, 7.94, 12.31], [12.19, 9.37, 4.01], [12.42, 5.09, 1.47], [1.63, 4.53, 6.29], [5.16, 12.3, 2.93], [7.6, 5.34, 10.04], [7.69, 3.18, 1.04], [4.87, 9.4, 6.65], [11.72, 2.16, 10.7], [0.13, 12.9, 10.96], [3.1, 4.82, 9.95], [2.27, 12.11, 7.62], [7.29, 10.8, 10.79], [10.59, 12.89, 12.68], [1.23, 9.36, 9.43], [13.59, 1.27, 13.77], [1.99, 11.57, 3.64], [5.05, 8.08, 12.89], [8.88, 8.36, 8.63], [5.99, 2.5, 10.83], [3.67, 0.84, 5.61], [10.48, 2.28, 3.75], [7.22, 1.47, 4.32], [6.5, 12.48, 6.59], [4.16, 11.7, 12.37], [8.91, 12.74, 3.0], [1.69, 1.68, 8.71], [2.36, 0.87, 2.1], [12.38, 3.2, 6.52]]}}, "density": {"method": "The volume that VASP's r²SCAN+rVV10 gave after the learned potential's quench.", "known_error": "It was about 4% under the measured density in 32 chalcogenide glasses and films.", "g_per_cm3": 4.76}, "thermal_conductivity": {"method": "Calculated by the harmonic theory of Allen and Feldman, in r²SCAN+rVV10 without spin, by our plane-wave PAW DFT code. That relaxed the cell's atoms again at its volume, to 0.003 eV/Å, and found its force constants by perturbation theory, at 300 eV and Γ. They were interpolated to 4×4×4 wavevectors, with the long-ranged forces of the Born charges. A mode's diffusivity sums its couplings to the others by the heat flux, and we gave that sum's delta function a Gaussian's standard deviation of 0.42 meV, which is four spacings of the lower half of the modes. The modes have Bose–Einstein statistics, and the structure is frozen at every temperature. Anharmonicity, the long free paths of sound waves, any electrons' heat and a film's interfaces are left out.", "known_error": "It usually reads low, and it failed its check on changes. For about 35 chalcogenide glasses and films at room temperature, it gave a median of about 0.75 of the measured value, and 0.6 to 1.15 for eight in ten. Most bulk selenides read about 0.7, as did Ge₂Sb₂Te₅, the best-measured film, while one laboratory's films and two Te-rich glasses mostly read high. It followed the changes among bulk Ge–Ga–Se glasses, but among like tellurides it did worse than assuming none. Other temperatures are unchecked, and many such glasses soften or crystallise below 600 K.", "at_300_k_w_per_m_k": 0.194, "along_x_y_and_z_at_300_k_w_per_m_k": [0.181, 0.21, 0.192], "by_temperature_w_per_m_k": {"100 K": 0.173, "150 K": 0.185, "200 K": 0.19, "250 K": 0.193, "300 K": 0.194, "400 K": 0.196, "500 K": 0.197, "600 K": 0.197}}, "dielectric_response": {"method": "Perturbation theory in r²SCAN+rVV10 by our DFT code, on one shifted k-point, with the ions' part from the harmonic modes at Γ. One soft mode can dominate that part in a cell.", "known_error": "These weren't checked against measurements, and defect levels in a quenched cell's gap can inflate them. In 99 chalcogenide cells the electronic constant was a median 6% above that of a method in VASP, and the static one 9%. In this cell, the program warned that the k-points may be too few for this response.", "electronic_dielectric_constant": 11.3, "static_dielectric_constant": 19.3, "mean_born_charges_e": {"As": -0.04, "Ge": 1.97, "Se": -1.81}}, "run_times": ["r²SCAN+rVV10 relaxation, perturbation theory with a field and Allen–Feldman sums in our DFT code (103 atoms): 992 s on 16 vCPUs (AMD EPYC)."]}